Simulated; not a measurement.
{"formula": "YRuGe2", "space_group": "P2_1/m", "property": "Bader charges", "method": {"name": "r²SCAN, with Bader's analysis of the density", "program": "our DFT code", "known_error": "In our tests on over 100 crystals, our DFT code's and VASP's mean charges of an element differed by 0.01 e in the median, and by about 0.3 e at most, in perchlorates, where our DFT code's match a calculation with all the electrons."}, "notes": ["Sites are numbered by element in the order of the structure's list, and are given only where an element's atoms differ by 0.05 e or more.", "A Bader charge is not an oxidation state: in a salt it's usually smaller, and in an alloy it also counts how the atoms share the space.", "Our own script averages the atoms' charges, and gives any maximum of the density on a bond between two like atoms of a non-metal or metalloid to those atoms.", "Electrons between the atoms, as in an electride, count as an atom's unless the density has a maximum there."], "values": {"mean_charges_e": {"Y": 1.72, "Ru": -0.85, "Ge": -0.43}, "charges_of_unlike_sites_e": {"Ge1": -0.8, "Ge2": -0.07}, "mean_basin_volumes_Å3": {"Y": 16.5, "Ru": 19.9, "Ge": 20.3}}, "structure": {"cell": {"a": 4.431, "b": 4.32, "c": 8.279, "beta": 103.26}, "sites": [["Y", "2e", 0.1151, 0.25, 0.2082], ["Ru", "2e", 0.3855, 0.25, 0.6155], ["Ge", "2e", 0.4474, 0.25, 0.91], ["Ge", "2e", 0.8217, 0.25, 0.4981]], "relaxed_in": "r²SCAN", "starting_structure": "a calculated one from the Alexandria database"}, "ground_state": {"method": "r²SCAN", "program": "our DFT code", "energy_above_hull_meV_per_atom": 55, "magnetic_order": "none"}, "run_times": {"this_property": ["Our DFT code, r²SCAN single point with Bader charges (8 atoms, 594 k-points): 12 s on 16 vCPUs (AMD EPYC)."]}}